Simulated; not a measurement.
{"property": "capture of carriers at a defect's level", "host": "zircon, ZrSiO₄", "formula": "ZrSiO4", "space_group": "I4_1/amd", "defect": "a vacancy of Zr", "symbol": "v_Zr", "level": "(+2/+1)", "series": ["Capture at the levels of v_Zr in zircon, ZrSiO₄", "Capture at the (+2/+1) level of v_Zr in zircon, ZrSiO₄, alone and with a neighbouring defect", "Capture at the (+2/+1) level of defects on a site of Zr in zircon, ZrSiO₄", "Capture at the (+2/+1) level of a vacancy on a cation's site, in several hosts"], "method": "Every value is calculated by DFT, and not measured, in our plane-wave PAW DFT code. Each is under its method's name: the screened hybrid HSE06; DD-r²SCAN, which is r²SCAN with a share of 1/ε∞ = 0.257 of unscreened exact exchange; the middle-range hybrid HISS; or plain r²SCAN, whose gap is too narrow. The cell has 180 sites, on r²SCAN's lattice, with one mean-value k-point and smooth cutoffs centred on 510 eV (HSE06 and HISS) and 540 eV (DD-r²SCAN and r²SCAN). Each charge's start came from a search of many sites, shapes and spins in r²SCAN and HSE06, on an earlier build, or from further HSE06 relaxations that bettered it. HSE06 relaxed those starts. To find two states that a downhill path joins, one charge's structure is then given the other charge and relaxed. Each method relaxed both states at those spins, and followed each along the line through the minima, with closed shells kept unpolarised. Lower electronic states were searched for at both minima's structures, and not at the other points. The points take a looser SCF tolerance than the default, which moved a test's energy by under 0.2 meV. Where the carrier leaves its orbital on the defect, the difference of the two curves is extended as a straight line. Levels have Kumagai and Oba's correction (Phys. Rev. B 89, 195205), and count from that method's own band edges. The ions beyond the cell are added, as a second vibration that a point charge displaces, to the relaxation energies, Huang–Rhys factors, light, barriers and cross-sections. Cross-sections follow Alkauskas, Yan and Van de Walle (Phys. Rev. B 90, 075202), on each method's anharmonic curves. All take HSE06's electron–phonon coupling with the bands within 26 meV of the edge, uncorrected for the cell's charge, and a point charge's Sommerfeld factor at HSE06's harmonic mean mass. That analysis is by our own code. There is no spin–orbit coupling, dispersion term, vibrational entropy or narrowing of the gap by vibrations.", "lab_check": {"result": "This kind missed most of the marks that were set before it was compared with measurements. Only its levels passed. The figures are HSE06's, mostly for Si, Ge and GaN, and no gate oxide or silicon nitride was checked.", "levels": "Passed in HSE06 and DD-r²SCAN, and missed in the other two. 55 of 57 were found, and missed by 0.13 eV on average (10% of the gap), and by up to 0.67. DD-r²SCAN's missed by 0.13, HISS's by 0.18 and r²SCAN's by 0.28. Differences within a host missed by 0.14 eV, which is 90% of their mean size, though those over 0.2 eV had the right sign in 93% of pairs. The only three in oxides (Ga₂O₃ and ZnO) were all about 0.4 eV too shallow (34 to 71% of their depth). HSE06's gaps of GaN and AlN are 8% too narrow, and the other hybrids' 5 to 16% too wide. Oxides' gaps may be further off.", "relaxation_energies": "Missed. 20 were too large by 0.17 eV on average (53% of the measured mean), as an offset and not a factor, and the other hybrids' were larger still. In GaN about 0.07 eV of that comes from how the measured ones are defined. Changes within a host were good to 28%, and those over 0.1 eV had the right sign in 96% of pairs. Ten phonon energies were 37% too low, largely as they leave out the ions beyond the cell.", "light": "Missed. All 16 energies were too low, by 0.45 eV on average (17%; DD-r²SCAN's missed by 12% and HISS's by 11%) and by up to 1.3 in ZnO, though changes over 0.2 eV within a host all had the right sign. Ten widths in GaN were within 11% on average, but their order was unreliable.", "cross_sections": "Missed badly. 30 of 44 got a value. The 16 that release under three times their relaxation energy were off by a median factor of 10, and by up to 10⁵. The other 14 were off by a median factor of about 6,000, and by up to 10¹⁰ or more, nearly all too low, as were all 7 at attractive centres.", "barriers": "Missed. The cross-sections' own had a value for only 11, which missed by 0.02 eV on average, or as much as their size. Of the 16 classical barriers on the curves, 8 were under 0.1 eV, and the rest were 0.12 to 2.3 eV. So a high barrier or a small cross-section here doesn't show that the real capture is slow."}, "known_error": "A random sample, of 69 levels of 25 defects, was repeated in HSE06 in a cell about twice as large, at one k-point. In gaps over 2 eV the levels moved by 0.3% of the gap on average, the relaxation energies by 1.5% of their mean and the barriers by 5% of theirs. In narrower gaps those were 1.3%, 7% and 27%, the last mostly in a few cases. Cross-sections typically moved under twofold, but at worst by over 10⁵ (in Ge). By the later, fuller set of those repeats, about one in nine distances between the minima, and one in seven Huang–Rhys factors, moved by 10% or more. Searching 26 crossings in all coordinates changed their barriers by about 20% of their mean, and lowered 5 by over 0.1 eV. In a small cell, VASP's HSE06 repeated 172 sums of the two relaxation energies to 0.3% of their mean in the wider gaps, and to 0.5% in the narrower. In one more it ended in another electronic state, and was 55% higher. A barrier that rests on an extended curve is rough. Searching 61 defects again, with three times the random moves, found a lower state at 7 of their 183 stable charges (4%).", "definitions": "Q is the mass-weighted distance along the straight line from the higher charge's minimum (x = 0) to the lower's (x = 1). A charge's relaxation energy is its energy at the other's structure above its own minimum. Its phonon energy is from the cell's curvature along Q about that minimum, and its Huang–Rhys factor counts the phonons in its relaxation. A barrier on the curves is the least classical energy at which the two states meet, with the carrier at its band's edge. Tunnelling or a crossing off the line can make a real activation energy far lower, and a repulsive centre's field adds to it. Marcus's is (released − λ)²/4λ, for the mean relaxation energy λ, where the two are within twofold. A capture is inverted if it releases more than the final charge's relaxation energy. Light's energies are vertical ones, between the level and that band's edge. They're given where they lie in the gap and both charges keep the carrier on the defect, and don't show that it glows. A width is at half height, for a Gaussian. It takes one vibration along the line for all those in the cell, and so is narrower than they would give wherever soft and stiff ones both take part. A cross-section is for direct capture by many phonons alone, into one final structure, and is the coefficient over √(3kT/m), with the density-of-states mass. It leaves out capture through excited or hydrogen-like states, other vibrations, Auger capture and light, so a real one can be far larger. The carrier is taken to be in its band, though many oxides trap holes by themselves. A host's atom between the sites, with an empty site beside it, has sometimes just swung aside by about 1 Å, with its bonds whole. A small v is a vacancy.", "notes_with_values_in_HSE06_unless_they_name_another_method": ["Some of these results are doubtful; see the notes after them."], "band_gap_eV": {"HSE06": 6.46, "DD-r²SCAN": 7.68, "HISS": 7.42, "r²SCAN": 5.24}, "level_above_valence_band_eV": {"HSE06": 0.78, "DD-r²SCAN": 1.52, "HISS": 1.39, "r²SCAN": 0.09}, "distance_between_the_minima_u½Å": {"HSE06": 2.38, "DD-r²SCAN": 2.48, "HISS": 2.5, "r²SCAN": 1.82}, "longest_move_of_an_atom_Å": {"HSE06": 0.18, "DD-r²SCAN": 0.19, "HISS": 0.19, "r²SCAN": 0.13}, "part_of_each_relaxation_energy_from_ions_beyond_the_cell_eV": 0.29, "states": [{"charge": 2, "net_spin_μB": 2, "structure_in_HSE06": "One O lies between the sites, with 2 O at 1.41 to 1.43 Å. An 8-fold site of Zr is empty, 1.08 Å from the O. A 3-fold site of O is empty, 1.91 Å from the O. The two empty sites are 2.14 Å apart. Of the host's other atoms, these have drawn together: Si–O from 3.31 to 1.74 Å. Of the host's other atoms, these have drawn apart: O–Zr from 2.27 to 3.19 Å.", "relaxation_is_a_rough_one_from_an_extended_curve_in": "r²SCAN", "relaxation_energy_eV": {"HSE06": 1.07, "DD-r²SCAN": 1.35, "HISS": 1.48, "r²SCAN": 0.65}, "phonon_energy_meV": {"HSE06": 37, "DD-r²SCAN": 39, "HISS": 40, "r²SCAN": 32}, "Huang_Rhys_factor": {"HSE06": 24.0, "DD-r²SCAN": 30.0, "HISS": 33.0, "r²SCAN": 14.0}}, {"charge": 1, "net_spin_μB": 1, "structure_in_HSE06": "One O lies between the sites, with 2 O at 1.41 to 1.43 Å. An 8-fold site of Zr is empty, 1.07 Å from the O. A 3-fold site of O is empty, 1.91 Å from the O. The two empty sites are 2.14 Å apart. Of the host's other atoms, these have drawn together: Si–O from 3.31 to 1.74 Å. Of the host's other atoms, these have drawn apart: O–Zr from 2.27 to 3.18 Å.", "relaxation_energy_eV": {"HSE06": 1.23, "DD-r²SCAN": 1.49, "HISS": 1.6, "r²SCAN": 0.75}, "phonon_energy_meV": {"HSE06": 43, "DD-r²SCAN": 45, "HISS": 46, "r²SCAN": 37}, "Huang_Rhys_factor": {"HSE06": 25.0, "DD-r²SCAN": 30.0, "HISS": 32.0, "r²SCAN": 15.0}}], "electron_capture": {"reaction": "v_Zr(+2) + e⁻ → v_Zr(+1)", "centre": "attractive", "energy_released_eV": {"HSE06": 5.68, "DD-r²SCAN": 6.16, "HISS": 6.02, "r²SCAN": 5.14}, "barrier_rests_on_an_extended_curve_in": "HSE06, DD-r²SCAN, HISS and r²SCAN", "barrier_on_the_curves_eV": {"HSE06": "over 2.5", "DD-r²SCAN": "over 2.5", "HISS": "over 2.5", "r²SCAN": "over 2.5"}, "Marcus's_barrier_eV": {"HSE06": "over 2.5", "DD-r²SCAN": "over 2.5", "HISS": "over 2.5", "r²SCAN": "over 2.5"}, "emitted_light_eV": {"HSE06": 4.45, "DD-r²SCAN": 4.68, "HISS": 4.43, "r²SCAN": 4.39}, "its_width_at_0_K_eV": {"HSE06": 0.51, "DD-r²SCAN": 0.58, "HISS": 0.64, "r²SCAN": 0.49}, "absorbed_light_that_frees_the_carrier_eV": {"DD-r²SCAN": 7.51}, "doubts_on_the_cross_section": "In HSE06 the capture releases over three times its relaxation energy, where one vibration gives far too little, and other routes usually take over. An attractive centre often captures much faster through its hydrogen-like states.", "direct_multiphonon_cross_section_at_300_K_cm²": {"HSE06": "under 1e-24", "DD-r²SCAN": "under 1e-24", "HISS": "under 1e-24", "r²SCAN": "under 1e-24"}, "in_HSE06": {"coupling_eV_per_u½Å": 0.011, "coupling_taken_at": "v_Zr(+2)", "Sommerfeld_factor_at_300_K": 46.0}}, "hole_capture": {"reaction": "v_Zr(+1) + h⁺ → v_Zr(+2)", "centre": "repulsive", "energy_released_eV": {"HSE06": 0.78, "DD-r²SCAN": 1.52, "HISS": 1.39, "r²SCAN": 0.09}, "barrier_rests_on_an_extended_curve_in": "HSE06, DD-r²SCAN and r²SCAN", "barrier_on_the_curves_eV": {"HSE06": 0.03, "DD-r²SCAN": 0.01, "HISS": 0.0}, "Marcus's_barrier_eV": {"HSE06": 0.03, "DD-r²SCAN": 0.0, "HISS": 0.0, "r²SCAN": 0.13}, "emitted_light_eV": {"DD-r²SCAN": 0.17}, "absorbed_light_that_frees_the_carrier_eV": {"HSE06": 2.01, "DD-r²SCAN": 3.0, "HISS": 2.99, "r²SCAN": 0.85}, "doubts_on_the_cross_section": "With the coupling at v_Zr(+1) instead, HSE06 gives 6.1e-21 cm², though that coupling may be another orbital's.", "direct_multiphonon_cross_section_at_300_K_cm²": {"HSE06": 1.2e-18, "DD-r²SCAN": 3.1e-18, "HISS": 3.2e-18, "r²SCAN": 2e-20}, "its_range_among_the_hybrids_in_decades": 0.4, "in_HSE06": {"coupling_eV_per_u½Å": 0.022, "coupling_taken_at": "v_Zr(+2)", "Sommerfeld_factor_at_300_K": 0.00026, "coefficient_at_300_K_cm³_per_s": 6.9e-12, "cross_section_cm²": {"150 K": 8.9e-20, "450 K": 3.8e-18}, "its_activation_energy_near_300_K_eV": 0.08}}, "agreement_between_methods": {"the_level_lies": {"in the gap's lower half": "HSE06, DD-r²SCAN, HISS and r²SCAN"}, "the_lower_barrier_on_the_curves_is": {"the hole's": "HSE06, DD-r²SCAN, HISS and r²SCAN"}, "the_electron's_capture_is": {"inverted": "HSE06, DD-r²SCAN, HISS and r²SCAN"}, "the_hole's_capture_is": {"not inverted": "HSE06, HISS and r²SCAN", "inverted": "DD-r²SCAN"}, "range_of_λ_among_the_hybrids_as_percent_of_its_mean": 28}, "atoms_in_HSE06": {"orbital_that_takes_the_carrier": "By Löwdin's projections at x = 0.5 and one k-point, which can make like atoms differ, it has 62% on O8 (mostly p), 9% on O6 (mostly p) and 7% on O13 (mostly p), and 3% on the half of the atoms that is furthest from the defect.", "bonds_and_near_distances_that_change_most_Å_from_+2_to_+1": ["Zr3–O8 2.207 → 1.988", "Zr3–O12 2.263 → 2.421", "Zr3–O14 2.122 → 2.254", "O8–O4 2.872 → 2.996", "O5–O6 4.224 → 4.315", "Si3–O8 1.667 → 1.579", "O6–O2 4.180 → 4.259", "Zr3–O13 2.335 → 2.393", "O6–Zr2 2.033 → 1.976"], "columns": "atom | place at x = 0, in Å from the defect's middle | move to x = 1, in Å | moments at x = 0 and 1, in μB | Bader charges likewise", "nearest_atoms": ["O1 | -0.44 0.28 -0.54 | 0.01 0.00 0.00 | 0.00 0.00 | 0.05 0.06", "O2 | -0.13 -0.23 -1.81 | 0.01 0.00 0.00 | 0.00 0.00 | -0.84 -0.84", "O3 | -1.80 0.70 -0.45 | 0.01 -0.01 0.00 | 0.00 0.00 | -0.89 -0.89", "O4 | 0.20 3.00 0.54 | -0.04 0.00 -0.01 | 0.84 0.83 | -0.86 -0.86", "O5 | 2.42 0.83 -0.24 | -0.02 0.00 -0.08 | 0.03 0.00 | -1.49 -1.51", "Zr1 | 0.20 -2.59 -1.51 | 0.00 0.01 0.00 | 0.00 0.00 | 2.81 2.81", "O6 | -1.10 0.87 2.10 | -0.03 0.02 0.07 | 0.06 0.00 | -1.49 -1.50", "O7 | 0.22 -3.66 0.56 | 0.00 0.01 0.00 | 0.00 0.00 | -1.57 -1.57", "O8 | 1.50 1.05 2.19 | 0.04 -0.13 -0.01 | 0.76 0.01 | -0.93 -1.50", "Si1 | 0.22 -3.11 2.07 | 0.00 0.00 0.01 | 0.00 0.00 | 3.29 3.29", "O9 | 0.23 2.34 -2.07 | 0.00 0.00 -0.01 | 0.00 0.00 | -1.51 -1.51", "Si2 | 0.18 1.06 -2.96 | 0.01 0.00 0.00 | 0.00 0.00 | 3.29 3.29", "O10 | 1.46 -2.25 2.62 | 0.00 -0.01 0.01 | 0.00 0.00 | -1.52 -1.52", "O11 | -1.02 -2.27 2.62 | 0.00 0.01 0.00 | 0.00 0.00 | -1.52 -1.52", "Si3 | 0.10 0.95 3.10 | 0.10 -0.01 -0.06 | 0.03 0.00 | 3.31 3.31", "Zr2 | -3.08 0.89 1.63 | 0.04 0.00 0.02 | 0.00 0.00 | 2.83 2.81", "Zr3 | 3.58 0.88 1.49 | -0.18 0.00 0.02 | 0.00 0.00 | 2.81 2.81", "O12 | 4.83 0.91 -0.40 | 0.01 0.01 -0.04 | 0.00 0.00 | -1.52 -1.53", "O13 | 3.48 2.10 3.47 | 0.10 0.05 0.06 | 0.07 0.00 | -1.49 -1.53", "O14 | 5.65 0.91 1.96 | -0.04 -0.01 -0.01 | 0.00 0.00 | -1.53 -1.54"]}, "curves_in_HSE06": {"columns": "x | Q in u½Å | the cell's energy in eV above its own minimum, of v_Zr(+2) | of v_Zr(+1). Brackets mark a point that the curve leaves out, as one charge's electrons are changing their state there or before it, and a dash one that wasn't obtained.", "points": ["-1.66 | -3.94 | 2.588 | –", "-1.21 | -2.89 | 1.398 | –", "-0.80 | -1.89 | 0.601 | (2.128)", "-0.39 | -0.93 | 0.146 | (1.476)", "0.00 | 0.00 | 0.000 | 0.936", "0.25 | 0.59 | 0.057 | 0.592", "0.50 | 1.19 | 0.223 | 0.284", "0.75 | 1.78 | 0.479 | 0.075", "1.00 | 2.38 | (0.782) | 0.000", "1.35 | 3.20 | (1.114) | 0.157", "1.67 | 3.97 | – | 0.617", "1.99 | 4.73 | – | 1.418", "2.31 | 5.50 | – | 2.620"]}, "host_crystal": {"primitive_cell_Å": ["3.3114 3.3114 2.9940", "-3.3114 -3.3114 2.9940", "3.3114 -3.3114 -2.9940"], "supercell_matrix": [[-3, -2, -2], [2, 0, -1], [0, -1, 2]], "nearest_image_Å": 13.8, "means_over_directions_in_r²SCAN": {"optical_permittivity": 3.89, "static_permittivity": 12.4, "mean_longitudinal_optical_phonon_meV": 97}, "masses_of_one_band_and_valley_in_HSE06": {"electron": {"density_of_states": 4.3, "harmonic_mean": 3.1}, "hole": {"density_of_states": 3.8, "harmonic_mean": 2.2}}}, "notes_on_the_results": {"notes_with_values_in_HSE06_unless_they_name_another_method": ["In r²SCAN the search's lowest v_Zr(+2) had a net spin of 4 μB, but that method's values here are at HSE06's spin.", "When the search's v_Zr(+2), which is 0.42 eV above the lowest, was given an electron, it relaxed to a state 0.54 eV above the lowest v_Zr(+1).", "In HSE06 the carrier changes its orbital on the defect between the minima. The curves keep to one orbital, so barriers beyond that change are less sure.", "In HSE06, DD-r²SCAN and HISS a second electron changes its orbital between the two states, so a real capture probably passes through an excited state."]}, "run_times": ["HSE06 relaxation and search for lower electronic states in our DFT code, 4 runs (179 atoms): 34 to 58 s each on one H100.", "HSE06 in our DFT code: both charges' relaxations, the points of both curves, and the searches for lower electronic states (179 atoms): 301 s on one H100.", "HSE06 relaxation of the perfect supercell, and band edges in the primitive cell, in our DFT code (180 atoms): 14 s on one H100.", "HSE06 electron–phonon couplings with the band edges in our DFT code (179 atoms): 285 s on one H100.", "DD-r²SCAN in our DFT code: both charges' relaxations, the points of both curves, and the searches for lower electronic states (179 atoms): 420 s on one H100.", "DD-r²SCAN relaxation of the perfect supercell, and band edges in the primitive cell, in our DFT code (180 atoms): 16 s on one H100.", "HISS in our DFT code: both charges' relaxations, the points of both curves, and the searches for lower electronic states (179 atoms): 389 s on one H100.", "HISS relaxation of the perfect supercell, and band edges in the primitive cell, in our DFT code (180 atoms): 27 s on one H100.", "r²SCAN in our DFT code: both charges' relaxations, the points of both curves, and the searches for lower electronic states (179 atoms): 1,422 s on 32 vCPUs (AMD EPYC 9755).", "r²SCAN relaxation of the perfect supercell, and band edges in the primitive cell, in our DFT code (180 atoms): 18 s on 32 vCPUs (AMD EPYC)."]}